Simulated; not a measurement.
{"material": "amorphous SiO₂/largely crystalline HfO₂ with an oxide layer of 75% Ca and 25% Sn", "family": "dipole layers between amorphous silica and largely crystalline hafnia", "design": {"dopant": "Sn", "codopant": "Ca", "share": 75}, "added_cations_1e14_per_cm2": {"Ca": 5.44, "Sn": 1.81}, "method": "Learned potentials made this structure. NEP89 quenched the two films, and PET-MAD relaxed them, and then, with every mass set to 25 u, melted the middle of the stack at 5000 K, held it at 3200 K for 4.5 ps, cooled it to 1400 K in 9 ps and then to 100 K, and relaxed it. r²SCAN in our DFT code at 500 eV (PAW, Γ point, dipole correction) then relaxed it for up to 12 steps, towards 0.12 eV/Å. Atoms tagged 0 stayed where the potentials put them, and those tagged 2 moved as one body. The undoped stacks' and crystalline oxides' values were calculated beforehand in our DFT code, with the same PAW files. A threshold shift is the vacuum step of a blank, which is the same stack with a layer of HfO₂, less this stack's.", "check_against_measurements": {"summary": "This method missed its check against measured shifts twice. At first, against the stack with no layer, only three of La, Al, Y, Mg and Sc had the right sign, where four were asked. The blank was brought in after that, and Ti, Ta, Sr and three lanthanides were tried, the last with Y standing in for them in the melt. Differences between layers were then 0.32 V off (root mean square), where 0.25 was allowed and predicting no change gives 0.44. Against the blank, ten of the 11 shifts were too negative, and two of the three measured as positive weren't reproduced. The most negative shift was about twice the largest reported for it, and for the four new elements with negative measured shifts, differences were no better than predicting none. So the check supports a large change's direction, and not its size. Most measured doses are unknown, and two values are inferred from abstracts. The other elements, and the gap, thickness and energy, are unchecked.", "properties": {"threshold shift": {"bar": "missed, with differences between layers 0.32 V off, where 0.25 was allowed and predicting no change gives 0.44, and two of three measured positive shifts not reproduced", "least_change_taken_as_resolved": "0.75 V"}}}, "limits": "There is no silicon channel, gate metal or fixed charge, and the layer was put at the interface by hand. The potentials have no explicit long-range electrostatics. PET-MAD's energies favour large dipoles more than r²SCAN's do, so it probably exaggerates differences between layers. The slab's free faces can set its gap. The melt's height is fixed by an assumed volume for each oxide, which the added thickness mostly repeats.", "zero_of_the_shifts": "The blank only adds HfO₂ to HfO₂, which should shift nothing, yet its vacuum step lies 0.26 ± 0.05 V from that of the stack with no layer, for an unknown cause. So the zero of these shifts is unsure by about that much, and those from the blank were mostly more negative than the measured ones.", "cells": 123, "threshold_shift_V": {"mean": -0.666, "standard_error": 0.08}, "added_thickness_angstrom": {"mean": 2.219, "standard_error": 0.021}, "slab_gap_r2SCAN_plus_HSE06_opening_eV": {"mean": 4.291, "standard_error": 0.052}, "energy_per_cation_from_crystalline_oxide_eV": {"mean": -0.311, "standard_error": 0.031}, "single_cells_shifts_V": [0.28, -1.5, -1.11, -1.89, -0.9, 0.75, 0.54, 0.2, -1.54, 0.25, -0.16, -0.09, -2.18, -1.94, 0.46, 0.6, -1.04, -1.27, 0.02, -2.18, -1.05, 0.32, 0.54, 0.27, -0.58, 2.27, -0.84, -1.86, -0.81, -1.03, -0.85, -1.39, 0.23, -0.01, -2.06, -0.19, 0.68, -0.58, 0.22, -0.49, -0.69, -1.99, -0.89, -1.64, 0.21, -0.73, -0.39, -1.61, -0.3, 0.09, -1.21, -0.23, -0.81, -0.93, -0.4, -1.58, -0.08, -0.55, -0.94, -0.67, 0.09, 0.38, -1.18, -1.73, -2.42, -0.99, -0.77, -1.04, 0.54, -0.06, -0.49, -1.2, -0.6, -1.62, -0.74, -0.93, -1.53, -0.45, -0.02, -2.0, -1.04, -0.56, 0.12, 0.68, -1.26, -0.64, -0.17, 0.16, -0.51, -0.6, -0.17, -3.16, 0.26, -1.89, -0.59, -0.4, -1.11, -1.79, 0.07, 0.59, 0.16, -1.04, -0.89, -1.12, -2.83, -2.53, -0.69, -1.07, 1.03, -0.8, -0.94, -1.73, -0.42, -1.25, 0.95, -1.0, -0.65, 0.18, -1.55, -0.17, -1.13, -0.25, -0.24], "report": "Means over 123 cells, each ± its standard error. Learned potentials melted, quenched and relaxed them, and r²SCAN relaxed their middles further.\nLeft out: 5 because the gap was under 0.2 eV.\nThreshold shift from the blank: −0.67 ± 0.08 V. Single cells scatter by 0.88 V, with quartiles of −1.15, −0.67 and −0.01 V.\nThat is a dipole of −0.24 ± 0.03 D for each added cation, counted positive where the hafnia's side is positive.\nFrom the stack with no layer, the shift would be −0.39 ± 0.08 V. The check against measurements didn't settle which zero is better.\nFormal ionic charges on the same atoms, with no electronic screening, would give −1.34 ± 0.34 V from the blank.\nIn 4 of the cells, HSE06 at fixed atoms moves the shift by −0.03 ± 0.02 V. That isn't included.\nNo measured shift was compared for Ca.\nNo measured shift was compared for Sn.\nCa: effective coordination number 4.8, with Ca–O bonds of 2.34 Å. Of its oxygens, 54% also bind Si and 53% Hf. Its depths have a standard deviation of 2.0 Å.\nSn: effective coordination number 4.9, with Sn–O bonds of 2.03 Å. Of its oxygens, 38% also bind Si and 57% Hf. Its depths have a standard deviation of 2.1 Å.\nAgainst the stack with no layer, Si–O–Si bridges change by −2.5 ± 0.2 a cell, and oxygens on just one Si by +5.2 ± 0.4. Against the blank, whose HfO₂ itself opens about two bridges, they change by −0.4 ± 0.2 and +1.1 ± 0.4.\nCells with an O–O bond: 1.\nThickness added to the stack with no layer: +2.22 ± 0.02 Å. The melt was held 2.24 Å taller, by an assumed 30.9 Å³ for each added cation with its oxygen, so this thickness mostly repeats an input.\nGap of the whole slab: 4.29 ± 0.05 eV, against 5.09 in the blank. It is r²SCAN's mean of 3.22 eV, plus the 1.07 eV that HSE06 adds in 4 of the cells.\nIn r²SCAN the highest filled state lies 94% on O, with 27% in the two unmelted outer layers. In r²SCAN the lowest empty state lies 57% on O, 25% on Sn, 10% on Hf, with 10% in the two unmelted outer layers. A state's shares are as our DFT code divides it among the atoms, and another division would give other shares.\nEnergy to take in a cation from CaO (space group 225, relaxed in r²SCAN in VASP) and SnO₂ (space group 136, relaxed in r²SCAN in VASP): −0.31 ± 0.03 eV. It includes what the fast quench leaves in the glass.\nr²SCAN's root mean square force on the melted atoms was 0.23 eV/Å before it relaxed them. The largest force left in a cell has a median of 0.10 eV/Å, and is at most 2.21.", "run_times": ["melt and quench of 2 cells with the learned potential PET-MAD, 64 runs (162 atoms): 1,901 to 6,134 s each on 4 vCPUs (AMD EPYC, Intel Xeon).", "r²SCAN relaxation in our DFT code, 128 runs (162 atoms): 123 to 1,045 s each on 16 vCPUs (AMD EPYC, Intel Xeon).", "HSE06 single point in our DFT code, 4 runs (162 atoms): 644 to 1,051 s each on 16 vCPUs (Intel Xeon)."]}